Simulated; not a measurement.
{"formula": "LiPd7", "space_group": "Fm-3m", "property": "a calculation that gave no result", "of": {"calculation": "the spins' linear response", "settings": {"transition": "Curie", "functional": "r2SCAN"}}, "method": {"name": "the spins' linear response, for the crystal as relaxed in r²SCAN", "program": "dft"}, "caution": "The crystal's structure or ground state is in some doubt; see the notes after the results.", "structure": {"cell": {"a": 7.756}, "sites": [["Li", "4a", 0, 0, 0], ["Pd", "4b", 0.5, 0.5, 0.5], ["Pd", "24d", 0, 0.25, 0.25]], "relaxed_in": "r²SCAN", "starting_structure": "a calculated one from the Materials Project"}, "ground_state": {"method": "r²SCAN", "program": "dft", "energy_above_hull_meV_per_atom": 0, "magnetic_order": "ferromagnetic", "kind_of_order_is_decided_in_this_method": false}, "notes_on_the_results": {"notes": ["The calculation in r²SCAN gave no ordering temperature. In this calculation the moments die, so there is nothing to couple.", "The remaining notes are on the crystal's structure and ground state.", "The magnetic order is undecided, since the lowest states are too close to rank with confidence. DFT often gives a metal weak moments that the real one lacks, so this one's may not be real."]}, "run_times": {"this_calculation": ["r²SCAN single point (8 atoms, 5×5×5 k-mesh, spin-polarised, light settings): 8 s on 4 vCPUs (AMD EPYC)."]}}